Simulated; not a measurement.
{"formula": "CaFeRuB2", "space_group": "I-4m2", "property": "electric field gradients and quadrupole couplings", "method": {"name": "r²SCAN", "program": "our DFT code", "known_error": "In our tests on 74 crystals, none a known magnet or with a U, 83 quadrupole couplings lay typically 10% from the measured ones, but small ones can be far off, and in four salts with nearly degenerate d orbitals Fe's Mössbauer splittings were mostly 1.6 to 3 times too large."}, "notes": ["The gradients are for atoms at rest. Vzz is the tensor's principal value of largest size. A coupling is the size of eQVzz/h, for the isotope's tabulated quadrupole moment Q (Stone, IAEA, INDC(NDS)-0833, 2021).", "The gradients are those of the magnetic state, whose order, uneven filling of the orbitals or slight distortion can give a site a gradient or an asymmetry that the structure's symmetry forbids. Where it makes a site's atoms differ, the largest is given. An NQR line leaves out the hyperfine field of that order, which would split it.", "The remaining notes are on the crystal's structure and ground state.", "r²SCAN puts the magnetic metals Cr, Fe and Co too low in energy beside many of their compounds, so one that has been made can seem unstable, most of all where that element is among its competing phases.", "r²SCAN can give a metal moments that are too large, or that the real one lacks, and can choose the wrong order."], "caution": "Some of these results are doubtful; see the notes after them.", "values": {"sites": {"Ca": {"Vzz_1e21_V_per_m2": -3.8, "asymmetry": 0.0, "isotope": "43Ca", "quadrupole_coupling_size_MHz": 3.75, "highest_NQR_line_MHz": 0.803}, "Fe": {"Vzz_1e21_V_per_m2": 7.94, "asymmetry": 0.0}, "Ru": {"Vzz_1e21_V_per_m2": 10.8, "asymmetry": 0.0, "isotope": "101Ru", "quadrupole_coupling_size_MHz": 121, "highest_NQR_line_MHz": 36.2}, "B": {"Vzz_1e21_V_per_m2": 1.52, "asymmetry": 0.23, "Vzz_axis": "along c", "isotope": "11B", "quadrupole_coupling_size_MHz": 1.49, "highest_NQR_line_MHz": 0.752}}}, "structure": {"cell": {"a": 3.772, "c": 10.093}, "sites": [["Ca", "2a", 0, 0, 0], ["Fe", "2c", 0, 0.5, 0.25], ["Ru", "2d", 0, 0.5, 0.75], ["B", "4e", 0, 0, 0.3294]], "relaxed_in": "r²SCAN", "starting_structure": "a calculated one from the Alexandria database"}, "ground_state": {"method": "r²SCAN", "program": "our DFT code", "energy_above_hull_meV_per_atom": 58, "magnetic_order": "ferromagnetic"}, "repeats": [{"of": "a calculation of field gradients", "report": ["Electric field gradients at B, by VASP in r²SCAN, for the crystal at rest. Vzz is the tensor's principal value of largest size, in 10²¹ V/m², and η its asymmetry. C_Q is the size of eQVzz/h, for ¹¹B, which has spin 3/2 and Q = +40.59 mb. Every atom is held where it was in our DFT code's calculation of the field gradients.", "B: Vzz = +1.72 along c and η = 0.23, so ¹¹B has C_Q = 1.69 MHz and its NQR line at 0.850 MHz.", "Vzz at other sites: Ca −3.73, Fe +7.10, Ru +12.8.", "In our tests in r²SCAN, gradients of over 10²¹ V/m² differed between the two codes by 2.5% in the median, and by 14% or more at one site in ten.", "The number of sites follows from the structure, which the repeat holds, so it isn't checked."]}], "notes_on_the_results": {"notes": ["By Löwdin's projections, B's p orbital along the axis of Vzz holds 0.78 electrons, and the two across it 0.93 each on average. These counts move charge from anions to cations, so they compare only between sites with like neighbours, and to about 0.03 electron. In our tests an imbalance of under 0.2 electron followed the gradient poorly.", "At Ca, Fe and Ru, a coarser mesh of k-points may change the gradient by up to a quarter, or by 0.04 × 10²¹ V/m² where it is small."]}, "run_times": {"this_property": ["Our DFT code, r²SCAN single point with electric field gradients, 2 runs (5 atoms, spin-polarised): 36 s (3,087 k-points) and 62 s (5,400 k-points) on 16 vCPUs (AMD EPYC).", "Our DFT code, r²SCAN single point (5 atoms, 1,200 k-points, spin-polarised): 60 s on 4 vCPUs (AMD EPYC).", "Together these used 30 vCPU-minutes."]}}